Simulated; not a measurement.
{"formula": "Sc4RuPd", "space_group": "P4/mmm", "property": "magnetic moments under pressure", "method": {"name": "r²SCAN, from cells of slightly less and more volume with the shape and atoms relaxed, at 0 K", "program": "dft", "known_error": "In our tests of r²SCAN on three strongly magnetic metals, the net moment's fall with pressure was within 12% of the measured one in two of them, but three times too small in YFe₂, and in 29 crystals whose d ln m/d ln V was 1 or more, another meta-GGA found no magnetic order in half, and typically differed by a factor of two in the rest."}, "notes": ["The remaining notes are on the crystal's structure and ground state.", "r²SCAN can give a metal moments that are too large, or that the real one lacks, and can choose the wrong order."], "caution": "The crystal's structure or ground state is in some doubt; see the notes after the results.", "values": {"log_moment_slope_with_log_volume": -1.56, "hydrostatic_bulk_modulus_GPa": 80.5}, "structure": {"cell": {"a": 3.298, "c": 10.89}, "sites": [["Sc", "2g", 0, 0, 0.3522], ["Sc", "2h", 0.5, 0.5, 0.1375], ["Ru", "1a", 0, 0, 0], ["Pd", "1d", 0.5, 0.5, 0.5]], "relaxed_in": "r²SCAN", "starting_structure": "a calculated one from the Alexandria database"}, "ground_state": {"method": "r²SCAN", "program": "dft", "energy_above_hull_meV_per_atom": 72, "magnetic_order": "antiferromagnetic", "kind_of_order_is_decided_in_this_method": false}, "notes_on_the_results": {"notes": ["With 2% less and more volume (steps of 0.02 in ln V), and the shape and atoms relaxed, in the same magnetic order, the pressure changes by +1.69 and −1.53 GPa, which is a bulk modulus of 80.5 GPa. Each 1% of volume changes a by 0.22% and c by 0.56%.", "The integral of the spin density's size, which is 0.40 μB per atom, changes by +2.58% when squeezed and by −3.65% when stretched, so d ln m/d ln V is −1.56.", "The remaining notes are on the crystal's structure and ground state.", "The magnetic order is undecided, since the lowest states are too close to rank with confidence."]}, "run_times": {"this_property": ["r²SCAN relaxation in a fixed cell, 5 runs (12 atoms, 484 k-points, spin-polarised): from 58 s (3 steps) to 89 s (4 steps) on 16 vCPUs (Intel Xeon), summing to 6.0 min."]}}